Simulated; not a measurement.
{"formula": "TaMn2Pt9", "space_group": "P4/mmm", "property": "electric field gradients and quadrupole couplings", "method": {"name": "r²SCAN", "program": "dft", "known_error": "These runs use the DFT code's usual PAW data, as the ground state did."}, "notes": ["The gradients are for atoms at rest. Vzz is the tensor's principal value of largest size. A coupling is the size of eQVzz/h, for the isotope's tabulated quadrupole moment Q (Stone, IAEA, INDC(NDS)-0833, 2021). A site's number counts its element's sites in the structure's order.", "Spin–orbit coupling is left out, which can move the gradients at and beside Ta and Pt. In our tests it moved some heavy elements' by next to nothing, and Bi's in Bi₂Se₃ by over half.", "The gradients are those of the magnetic state, whose order, uneven filling of the orbitals or slight distortion can give a site a gradient or an asymmetry that the structure's symmetry forbids. Where it makes a site's atoms differ, the largest is given. An NQR line leaves out the hyperfine field of that order, which would split it.", "The remaining notes are on the crystal's structure and ground state.", "r²SCAN can give a metal moments that are too large, or that the real one lacks, and can choose the wrong order."], "caution": "Some of these results are doubtful; see the notes after them.", "values": {"sites": {"Ta": {"Vzz_1e21_V_per_m2": -2.88, "asymmetry": 0.0, "isotope": "181Ta", "quadrupole_coupling_size_MHz": 221, "highest_NQR_line_MHz": 47.3}, "Mn": {"Vzz_1e21_V_per_m2": 0.44, "asymmetry": 0.0, "isotope": "55Mn", "quadrupole_coupling_size_MHz": 3.52, "highest_NQR_line_MHz": 1.06}, "Pt1": {"Vzz_1e21_V_per_m2": -8.05, "asymmetry": 0.0, "Vzz_axis": "along c"}, "Pt2": {"Vzz_1e21_V_per_m2": 2.3, "asymmetry": 0.95, "Vzz_axis": "at right angles to c"}, "Pt3": {"Vzz_1e21_V_per_m2": -1.94, "asymmetry": 0.0, "Vzz_axis": "along c"}, "Pt4": {"Vzz_1e21_V_per_m2": -5.3, "asymmetry": 0.24, "Vzz_axis": "at right angles to c"}}}, "structure": {"cell": {"a": 3.936, "c": 11.784}, "sites": [["Ta", "1a", 0, 0, 0], ["Mn", "2g", 0, 0, 0.3386], ["Pt", "1c", 0.5, 0.5, 0], ["Pt", "2e", 0, 0.5, 0.5], ["Pt", "2h", 0.5, 0.5, 0.3326], ["Pt", "4i", 0, 0.5, 0.1648]], "relaxed_in": "r²SCAN", "starting_structure": "a calculated one from the Alexandria database"}, "ground_state": {"method": "r²SCAN", "program": "dft", "energy_above_hull_meV_per_atom": 16, "magnetic_order": "ferromagnetic", "kind_of_order_is_decided_in_this_method": false}, "notes_on_the_results": {"notes": ["At Pt3, a coarser mesh of k-points changes the gradient by 11%.", "By Löwdin's projections in the DFT code, Pt1's d orbitals hold 8.92 electrons, and dxy + dx²−y² − (dxz + dyz)/2 − dz² is −0.05, with z along the axis of Vzz; Pt2's d orbitals hold 9.03 electrons, and dxy + dx²−y² − (dxz + dyz)/2 − dz² is −0.03, with z along the axis of Vzz; Pt4's d orbitals hold 8.96 electrons, and dxy + dx²−y² − (dxz + dyz)/2 − dz² is +0.02, with z along the axis of Vzz. These counts move charge from anions to cations, so they compare only between sites with like neighbours, and to about 0.03 electron. A positive imbalance makes Vzz more positive, but uneven p orbitals, which aren't counted, often outweigh it.", "The gradient at Pt1, Pt2, Pt3 and Pt4 is what is left of large parts that cancel.", "At Ta and Mn, a coarser mesh of k-points may change the gradient by up to a quarter, or by 0.04 × 10²¹ V/m² where it is small.", "We haven't compared a gradient at Pt1, Pt2, Pt3 and Pt4 with measurement, so the known error doesn't cover it.", "Where the asymmetry is near 1, Vzz's sign and axis say little.", "The remaining notes are on the crystal's structure and ground state.", "The magnetic order is undecided, since the lowest states are too close to rank with confidence."]}, "run_times": {"this_property": ["r²SCAN single point with electric field gradients (12 atoms, 1,014 k-points, spin-polarised): 82 s on 16 vCPUs (Intel Xeon).", "r²SCAN single point with electric field gradients on a coarser k-mesh as a check (12 atoms, 486 k-points, spin-polarised): 3.0 min on 4 vCPUs (Intel Xeon).", "r²SCAN single point (12 atoms, 648 k-points, spin-polarised): 37 s on 16 vCPUs (AMD EPYC).", "Together these used 44 vCPU-minutes."]}}